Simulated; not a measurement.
{"formula": "SrCaZnP2", "space_group": "Cmc2_1", "property": "spin–orbit splittings at the band edges", "method": {"name": "r²SCAN with spin–orbit coupling", "program": "dft", "known_error": "In our tests on 11 semiconductors with no atom heavier than tellurium, r²SCAN's split-off energies were typically 5% under the measured ones (in Carrier and Wei, arXiv:cond-mat/0403409), while its gaps are usually too narrow, and its spin splittings have had only one test against measurement (Sakano et al., arXiv:1205.3005)."}, "notes": ["The bands, and so the gap, were made self-consistent with spin–orbit coupling, with no atom moved.", "Coordinates of k are in the reciprocal axes of the conventional cell.", "The remaining notes are on the crystal's structure and ground state.", "The gap in r²SCAN is typically 20 to 30% too narrow, by our tests."], "values": {"r²SCAN_gap_without_the_coupling_eV": 1.17, "r²SCAN_gap_with_the_coupling_eV": 1.17, "valence_top_at": "Γ", "conduction_bottom_at": "zone-boundary point k = (0, 1, 0)", "valence_spin_splitting_meV": 0, "valence_spin_splitting_coefficient_α_eV_Å": 0.16, "conduction_spin_splitting_meV": 0, "conduction_spin_splitting_coefficient_α_eV_Å": "under 0.05"}, "structure": {"cell": {"a": 4.147, "b": 16.181, "c": 6.949}, "sites": [["Sr", "4a", 0, 0.203, 0], ["Ca", "4a", 0, 0.028, 0.3146], ["Zn", "4a", 0, 0.4083, 0.1597], ["P", "4a", 0, 0.1625, 0.5717], ["P", "4a", 0, 0.4419, 0.5216]], "relaxed_in": "r²SCAN", "starting_structure": "a calculated one from the Open Quantum Materials Database"}, "ground_state": {"method": "r²SCAN", "program": "dft", "energy_above_hull_meV_per_atom": 0, "magnetic_order": "none"}, "notes_on_the_results": {"notes": ["Without the coupling, the valence edge at Γ has three levels within 196 meV. With it, the second pair of levels there lies 79 meV lower than the first, and the third 204 meV lower. The closest fit to one threefold level has a split-off energy of 49 meV. That doesn't count as a value, since unrelated levels can fit so small an energy by chance.", "Without the coupling, the conduction edge isn't a threefold level that lies clear of the other bands, so it gets no split-off energy.", "Spins at the valence edge: the band's two branches lie within 1 meV of each other. Near Γ they part by 2αk, with a linear coefficient α of 0.16 eV Å along [1 0 0] and next to nothing across it. The spins keep mostly to one axis, along [0 1 0]. Their component along it makes up 98% of their squared length, with each direction of k weighted by its splitting squared. Rashba's pattern makes up 36% of the spins' squared length, with the same weights.", "Spins at the conduction edge: the band's two branches lie within 1 meV of each other. Near the zone-boundary point k = (0, 1, 0) they have no splitting that is linear in k, or one with a coefficient under 0.05 eV Å."]}, "run_times": {"this_property": ["r²SCAN+SOC single point with band energies (10 atoms, 48 k-points, with a search for the band edges over many further k-points): 35 s on 16 vCPUs (AMD EPYC)."]}}